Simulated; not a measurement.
{"formula": "Sr3ScHf2O9", "space_group": "P-3m1", "property": "magnetic ground state among collinear orders", "method": {"name": "r²SCAN", "program": "dft", "known_error": "On oxides and halides that come out as metals without a U in our tests, it told rightly whether a magnet has a net moment or is an antiferromagnet in 25 of 44, and gave moments to 32 of 38 that have no magnetic order. Its competing phases and elements may have used any of our builds. Put on one zero, their energies agreed within 0.13 meV per atom in nine of ten, but about one magnetic run in fifty ended in another state."}, "notes": ["The moments are spins alone, and a site's is that within a sphere whose radius is about 0.4 of its atom's shortest bond.", "A label such as O1 counts that element's sites, in the structure's order.", "The values with spin–orbit coupling rest on a further run, with no atom moved and the spins started along c. All the others leave it out.", "r²SCAN can give a metal moments that are too large, or that the real one lacks, and can choose the wrong order."], "caution": "Some of these results are doubtful; see the notes after them.", "values": {"magnetic_order": "ferromagnetic", "kind_of_order_is_decided_in_this_method": false, "net_moment_μB_per_formula_unit": 1.0, "magnetisation_T": 0.056, "site_moments_μB": {"O1": 0.08, "O2": 0.13}, "spin_polarisation_at_fermi_level_percent": -85, "whole_band_gap_of_the_insulating_spin_eV": 4.82, "with_spin_orbit": {"net_spin_moment_μB_per_formula_unit": 0.99}, "without_it_on_the_same_k_points": {"net_spin_moment_μB_per_formula_unit": 1.0}, "list_of_orders": [{"order": "parallel spins", "energy_meV_per_magnetic_atom": 0}, {"order": "no moments", "energy_meV_per_magnetic_atom": 3.4}]}, "structure": {"cell": {"a": 5.819, "c": 7.136}, "sites": [["Sr", "1a", 0, 0, 0], ["Sr", "2d", "1/3", "2/3", 0.3409], ["Sc", "1b", 0, 0, 0.5], ["Hf", "2d", "1/3", "2/3", 0.8317], ["O", "3e", 0.5, 0, 0], ["O", "6i", 0.1674, 0.8326, 0.6671]], "relaxed_in": "r²SCAN", "starting_structure": "a calculated one from the Alexandria database"}, "ground_state": {"method": "r²SCAN", "program": "dft", "energy_above_hull_meV_per_atom": 84}, "notes_on_the_results": {"notes": ["By their coarse meshes of k-points, the list's energies can be several meV off.", "The polarisation is averaged over about 0.1 eV, and is negative since it favours the minority spin.", "The magnetic order is undecided, since the lowest states are too close to rank with confidence. One of them has no moments, and the values are for another.", "No state is clearly lower than this one, of those found from seven collinear starts. The list's distances and energies, per O, are from rougher runs with fewer k-points, on the structure relaxed from parallel spins. With the two compared states relaxed and with the full k-points, the best other state lies 2.5 meV per O higher. One rougher run, whose opposed spins are slight within the atomic spheres, ended 2.4 meV per O above parallel spins, and isn't counted among the other states.", "The ground state's Fermi level lies about 0.3 eV below a gap of about 4.4 eV, with 1 hole between them for every 15 atoms. It is a half-metal, with its gap in the majority spin. The polarisation's average reaches an edge of that gap, so the polarisation isn't a half-metal's 100% in the other spin, and the crystal may only be near one. The crystal's carriers and moments are those of holes in its anions' p bands. A functional without exact exchange spreads such holes too far, and so can a hybrid on the same symmetric structure. A real crystal would probably trap them, on single anions or in bonds between two, and not be a magnetic metal."]}}